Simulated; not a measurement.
{"formula": "Ga2AsP", "space_group": "P-4m2", "property": "phonon spectrum", "method": {"name": "harmonic phonons by finite displacements in r²SCAN", "program": "The DFT code for the forces and phonopy 4.13 for the interpolation, with our own scripts for the force constants and sums", "known_error": "In our tests of r²SCAN on insulators without moments, the highest optical frequency at Γ, without any longitudinal shift, was typically 1.3% from the measured one (91 crystals) and the entropy at 298 K 1.2% (62), with nine in ten within about 6 and 4%, but one soft polar mode was 30% too low."}, "notes": ["The force constants are from frozen waves at 10 distinct wavevectors, on a superlattice that is at least 15 Å across.", "The LO–TO splitting is from Born charges and ε∞ found by perturbation theory with r²SCAN.", "The optical frequencies at Γ are without the shift of the longitudinal modes.", "The sums over the modes are given whether or not the crystal survives to each temperature, and leave out anharmonicity and thermal expansion.", "An instability between the calculated wavevectors could be missed, as could a weak one to a uniform strain.", "The Debye temperature is that of a Debye spectrum with the same mean frequency, and can lie far from the usual one, which rests on the sound waves.", "The dispersion's lines are in the reciprocal axes of the conventional cell, and run from Γ up to the wave that doubles the primitive cell. A point with * is interpolated, which is least sure for the lowest branches, and can make a real mode imaginary. At ζ = 0 the longitudinal modes have their shift for that direction.", "The remaining notes are on the crystal's structure and ground state.", "The gap in r²SCAN is typically 20 to 30% too narrow, by our tests."], "structure": {"cell": {"a": 3.929, "c": 5.559}, "sites": [["Ga", "2g", 0, 0.5, 0.2585], ["As", "1a", 0, 0, 0], ["P", "1c", 0.5, 0.5, 0.5]], "relaxed_in": "r²SCAN", "starting_structure": "an ordered model of a disordered alloy, made by putting other elements into a structure from the Materials Project or the Crystallography Open Database and relaxing it with the learned potential PET-OMat"}, "values": {"has_imaginary_modes": false, "highest_frequency_cm-1": 374, "optical_frequencies_at_gamma_cm-1": [95, 95, 244, 255, 265, 265, 347, 347, 350], "highest_longitudinal_frequency_at_gamma_cm-1": 371, "frequencies_at_zone_boundary_cm-1": {"R": [67, 71, 75, 79, 220, 227, 253, 260, 266, 346, 348, 351], "Z": [75, 75, 89, 89, 138, 161, 261, 261, 287, 344, 344, 374], "X": [79, 94, 116, 120, 173, 184, 255, 258, 261, 343, 356, 361], "M": [88, 94, 94, 103, 241, 247, 248, 248, 259, 344, 349, 349], "A": [113, 113, 122, 141, 208, 212, 233, 233, 261, 345, 355, 355]}, "dispersion_cm-1": {"(ζ, 0, 0)": {"ζ = 0": [0, 0, 0, 95, 95, 244, 255, 265, 272, 347, 350, 370], "ζ = 1/8*": [26, 37, 60, 97, 107, 236, 249, 265, 275, 347, 348, 371], "ζ = 1/4*": [49, 72, 99, 108, 128, 219, 241, 263, 276, 345, 347, 371], "ζ = 3/8*": [69, 98, 101, 124, 152, 201, 244, 261, 269, 344, 350, 366], "ζ = 1/2": [79, 94, 116, 120, 173, 184, 255, 258, 261, 343, 356, 361]}, "(ζ, ζ, 0)": {"ζ = 0": [0, 0, 0, 95, 95, 244, 255, 265, 272, 347, 350, 370], "ζ = 1/8*": [48, 48, 78, 105, 113, 229, 243, 268, 273, 338, 358, 368], "ζ = 1/4": [81, 81, 116, 126, 154, 210, 233, 266, 271, 331, 362, 364], "ζ = 3/8*": [91, 92, 108, 109, 207, 229, 239, 262, 265, 334, 355, 358], "ζ = 1/2": [88, 94, 94, 103, 241, 247, 248, 248, 259, 344, 349, 349]}, "(0, 0, ζ)": {"ζ = 0": [0, 0, 0, 95, 95, 244, 262, 265, 265, 347, 347, 371], "ζ = 1/8*": [24, 24, 40, 95, 95, 231, 265, 265, 271, 347, 347, 372], "ζ = 1/4*": [46, 46, 79, 95, 95, 208, 263, 263, 280, 346, 346, 373], "ζ = 3/8*": [65, 65, 93, 93, 114, 182, 262, 262, 285, 345, 345, 374], "ζ = 1/2": [75, 75, 89, 89, 138, 161, 261, 261, 287, 344, 344, 374]}}, "density_of_states": {"bin_width_cm-1": 20, "percent_of_modes": [0, 0, 1, 6, 13, 11, 4, 1, 2, 4, 6, 3, 9, 14, 0, 0, 5, 13, 7]}, "mean_frequency_cm-1": 215, "mean_frequency_by_element_cm-1": {"Ga": 179, "As": 194, "P": 311}, "debye_temperature_of_the_mean_frequency_K": 413, "widest_gap_cm-1": 44, "branch_groups": [{"branches": 9, "range_cm-1": [0, 287], "kinetic_energy_percent": {"Ga": 61, "As": 33}}, {"branches": 3, "range_cm-1": [331, 374], "kinetic_energy_percent": {"P": 81, "Ga": 18}}], "zero_point_energy_meV_per_atom": 40.1, "vibrational_free_energy_meV_per_atom": {"50 K": 40, "100 K": 37, "200 K": 21, "298 K": -4, "600 K": -122, "1000 K": -338}, "vibrational_entropy_J_per_K_mol_atoms": {"50 K": 2.7, "100 K": 8.8, "200 K": 20.3, "298 K": 28.8, "600 K": 45.3, "1000 K": 57.8}, "isochoric_heat_capacity_J_per_K_mol_atoms": {"50 K": 5.5, "100 K": 12.7, "200 K": 20.0, "298 K": 22.5, "600 K": 24.3, "1000 K": 24.7}, "isochoric_specific_heat_at_298_K_J_per_g_K": 0.366, "mean_on_site_force_constant_N_per_m": {"Ga": 162, "As": 194, "P": 191}, "rms_displacement_along_one_axis_at_298_K_Å": {"Ga": 0.087, "As": 0.081, "P": 0.081}, "rms_displacement_along_one_axis_at_0_K_Å": {"Ga": 0.042, "As": 0.039, "P": 0.047}, "rms_displacement_by_axis_at_298_K_Å": {"Ga": {"c": 0.087, "perpendicular to c": 0.087}, "As": {"c": 0.08, "perpendicular to c": 0.081}, "P": {"c": 0.081, "perpendicular to c": 0.081}}}, "ground_state": {"method": "r²SCAN", "program": "dft", "energy_above_hull_meV_per_atom": 8, "magnetic_order": "none"}, "notes_on_the_results": {"notes": ["The zone's boundary is listed only where a wave doubles the cell. The softest mode there has 50% of its kinetic energy on Ga and 50% on As, and moves the atoms mostly perpendicular to c."]}, "run_times": {"this_property": ["r²SCAN single point, 23 runs: from 5 s (4 atoms, 256 k-points) to 13 s (8 atoms, 128 k-points) on 4 vCPUs (AMD EPYC), summing to 3.8 min.", "r²SCAN single point, 21 runs (16 atoms, 64 k-points): 8 to 16 s each on 16 vCPUs (AMD EPYC), summing to 4.5 min.", "r²SCAN DFPT permittivity and Born charges with their ground state (4 atoms, 245 k-points, 1,183-point k-mesh for the density and further k-points of its own for the field's response): 43 s on 4 vCPUs (AMD EPYC).", "phonopy, phonon spectrum and thermal properties from given force constants (4 atoms): 1 s on 4 vCPUs (Intel Xeon).", "phonopy, phonon density of states from given force constants (4 atoms): 1 s on 4 vCPUs (Intel Xeon).", "phonopy, phonon dispersion from given force constants (4 atoms): 1 s on 4 vCPUs (Intel Xeon).", "Together these used 90 vCPU-minutes."]}}